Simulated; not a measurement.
{"formula": "La4TiN5", "space_group": "I4", "property": "relaxed structure and formation energy", "method": {"name": "r²SCAN", "program": "dft", "known_error": "On compounds other than oxides and halides in our tests, it missed measured formation enthalpies by 0.06 eV per atom and volumes by 1.6% on average. Its competing phases and elements may have used any of our builds. Put on one zero, their energies agreed within 0.13 meV per atom in nine of ten, but about one magnetic run in fifty ended in another state."}, "notes": ["A learned potential took the relaxation's first steps, and DFT finished it. No distortion of lower symmetry was looked for, except any that an order of spins or orbitals brings, so the crystal may be unstable against one.", "The hull is built from a list of measured and predicted phases of these elements, in the same method. Most of those were relaxed by a learned potential and then loosely by DFT, which in a few left the potential's cell as it was.", "In our tests the cohesive energies of 22 transition metals missed by 0.4 eV per atom on average, and a compound carries its elements' errors in proportion.", "The states at the Fermi level are averaged over about 0.1 eV.", "A label such as N1 counts that element's sites, in the structure's order.", "The formation energy is relative to double hcp La, ω-Ti (lower in r²SCAN than its usual form) and N₂ molecules.", "Our list of phases has no other structure of this formula, so none was compared."], "values": {"formation_energy_eV_per_atom": -1.511, "energy_above_hull_meV_per_atom": 102, "cohesive_energy_eV_per_atom": 5.95, "band_gap_eV": 0.0, "states_at_fermi_level_per_eV_per_atom": 0.22, "unenhanced_sommerfeld_coefficient_mJ_per_K2_per_mol_of_atoms": 0.53, "density_g_per_cm3": 6.67, "volume_Å3_per_atom": 16.77, "magnetic_order": "none", "dimensions_of_bonding": 3, "is_polar": true, "nearest_neighbours_Å": {"Ti–N": 1.84, "La–N": 2.45}, "neighbours": {"La": "6 N at 2.45 to 2.89 Å, 2 Ti at 3.47 and 3.49 Å and 9 La at 3.56 to 3.69 Å [LaN₆ octahedron, uneven bonds, angles 71 to 98°]", "Ti": "5 N (1 at 1.84 and 4 at 2.22 Å) and 8 La (4 at 3.47 and 4 at 3.49 Å)", "N1": "1 Ti at 1.84 Å and 4 La at 2.59 Å", "N2": "1 Ti at 2.22 Å and 5 La at 2.45 to 2.89 Å"}, "lowest_mixture_of_other_formulas": [{"formula": "LaN", "space_group": "I4mm", "share_of_atoms": 0.8, "formation_energy_eV_per_atom": -1.531, "structure_is_from": "our own calculations"}, {"formula": "TiN", "space_group": "Fm-3m", "share_of_atoms": 0.2, "formation_energy_eV_per_atom": -1.943, "structure_is_from": "the Materials Project"}], "energy_above_that_mixture_meV_per_atom": 102}, "structure": {"cell": {"a": 7.928, "c": 5.337}, "sites": [["La", "8c", 0.1098, 0.3004, 0], ["Ti", "2a", 0, 0, 0.4432], ["N", "2a", 0, 0, 0.098], ["N", "8c", 0.0879, 0.2634, 0.4995]], "relaxed_in": "r²SCAN", "before_relaxation": {"source": "a calculated one from the Alexandria database", "space_group": "I4", "cell": {"a": 7.944, "c": 5.341}, "sites": [["La", "8c", 0.1098, 0.3003, 0], ["Ti", "2a", 0, 0, 0.4416], ["N", "2a", 0, 0, 0.0927], ["N", "8c", 0.0886, 0.264, 0.4962]]}}, "notes_on_the_results": {"notes": ["Through its 6 N, La shares edges with 9 La and 2 Ti, and corners with 5 La (La–N–La 157 to 168°) and 2 Ti. Through its 5 N, Ti shares edges with 8 La, and corners with 8 La.", "The LaN in the mixture lies 12 meV per atom below a measured form, which is in space group Fm-3m (COD 1537959).", "No lower state came from starting with parallel spins."]}, "run_times": {"relaxation_and_ground_state": ["The learned potential PET-MAD, first guess at the structure, which DFT may not use (10 atoms): 10 s on 4 vCPUs (AMD EPYC).", "r²SCAN single point, 5 runs (10 atoms): from 15 s (256 k-points, light settings) to 26 s (256 k-points, spin-polarised, light settings) on 4 vCPUs, summing to 1.8 min.", "r²SCAN relaxation (10 atoms, 256 k-points, 6 steps): 14 s on 16 vCPUs (AMD EPYC).", "r²SCAN single point with band energies (10 atoms, 256 k-points, bands at 191 k-points): 19 s on 16 vCPUs (AMD EPYC).", "Together these used 17 vCPU-minutes."]}}